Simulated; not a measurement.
{"material": "amorphous P₂O₅ on 4H-SiC", "family": "amorphous insulators on GaN and silicon carbide", "design": {"channel": "4H-SiC", "host": "P", "guest": null, "share": 0.3, "nitrogen": 0}, "what": "one cell of amorphous P₂O₅", "formula": "O80P32", "method": "Quenched from the melt with the learned potential PET-MAD, which also gave the vibrations, and relaxed with its cell in r²SCAN (our DFT code). The gap with vibrations is from one snapshot, so its difference from the gap at rest is noisy. A gap is at Γ. It passes over one filled level for every 20 anions, and up to as many empty ones that are spread over fewer than ten atoms. The optical permittivity is from r²SCAN in VASP.", "check_against_measurements": {"summary": "Barriers for holes were compared with 18 photoemission values from three groups, mostly of simple oxides on GaN. A change of insulator within one group's values was 0.63 eV off, against 1.03 eV for predicting no change, but among the metal oxides alone it was hardly better than predicting no change. Barriers for electrons failed the same check (1.6 eV off, no better than no change), and oxynitrides, the interface's own dipole and the other properties are unchecked.", "properties": {"barrier for holes": {"bar": "missed, with an error in a change of 0.63 eV, where 0.5 was allowed and predicting no change gives 1.03", "least_change_taken_as_resolved": "0.65 eV"}}, "failed": {"barrier for electrons": "an error in a change of 1.63 eV, against a bar of 0.50 and 1.60 for predicting no change"}}, "known_limit": "Against 12 measured cases on GaN and SiC, ten of this method's conduction edges were within about 0.8 eV, as often high as low. MgO's was about 3 eV too low, and that of an oxide of Al and Ti 1.5 eV too high. So a change in the barrier for electrons between insulators was no better than predicting none.", "caveats": ["By our own rule, a cell is partly crystallised if its cations' strongest Bragg peak is over half a perfect crystal's. Glassy ones have 0.15 to 0.4 of it, and some lie between.", "The hybrid's gaps of these glasses can miss those of real films by about 2 eV either way. Silica's is 9.9 eV against a measured 8.9 (Afanas'ev and Stesmans, 2000), and MgO's barriers on GaN are 2.3 eV for holes and 0.1 for electrons, against a measured 1.2 and 2.8 (Supardan and colleagues, 2019)."], "quench_ps": 14.4, "partly_crystallised": false, "density_g_cm3": 1.97, "optical_permittivity_zz": 2.006, "gap_ev": {"r2scan": 5.104, "hse06": 6.244, "dielectric_dependent_pbe0": 9.752, "dielectric_dependent_pbe0_with_vibrations": 8.779}, "cations": {"P": {"anions_around": 4.031, "median_bond_angstrom": 1.586}}, "largest_force_left_ev_angstrom": 0.133, "structure_from_learned_potential": {"lattice_angstrom": [[12.718, 0.0, 0.0], [0.0, 12.718, 0.0], [0.0, 0.0, 12.718]], "sites_fractional": [["O", 0.0041, 0.1252, 0.9396], ["O", 0.2696, 0.8384, 0.0452], ["O", 0.9824, 0.7505, 0.0659], ["O", 0.1721, 0.5873, 0.3219], ["P", 0.9964, 0.2466, 0.7051], ["P", 0.0026, 0.1725, 0.2001], ["P", 0.0391, 0.5796, 0.8805], ["P", 0.9397, 0.0752, 0.8425], ["O", 0.3434, 0.9779, 0.1631], ["O", 0.1654, 0.6908, 0.1195], ["O", 0.9457, 0.8684, 0.3518], ["P", 0.4136, 0.1928, 0.7516], ["O", 0.2347, 0.2966, 0.3819], ["O", 0.6936, 0.3341, 0.6507], ["O", 0.5279, 0.2188, 0.7963], ["O", 0.0179, 0.2418, 0.0993], ["P", 0.511, 0.9343, 0.4227], ["O", 0.1057, 0.1734, 0.4604], ["O", 0.0122, 0.0231, 0.5595], ["P", 0.9745, 0.2389, 0.9815], ["O", 0.889, 0.8514, 0.9225], ["P", 0.7156, 0.4429, 0.6263], ["O", 0.343, 0.28, 0.7355], ["P", 0.6109, 0.6222, 0.7275], ["O", 0.9155, 0.1794, 0.7723], ["O", 0.5471, 0.5805, 0.8312], ["P", 0.4644, 0.933, 0.1974], ["O", 0.7383, 0.4658, 0.5035], ["O", 0.3888, 0.9682, 0.9723], ["O", 0.7541, 0.4621, 0.3022], ["O", 0.0423, 0.3545, 0.3965], ["O", 0.5232, 0.622, 0.214], ["O", 0.0859, 0.8457, 0.2076], ["P", 0.8814, 0.4428, 0.773], ["O", 0.2853, 0.0206, 0.5866], ["O", 0.9488, 0.3603, 0.7073], ["O", 0.4475, 0.1296, 0.6486], ["O", 0.9152, 0.1363, 0.423], ["O", 0.1521, 0.5719, 0.8167], ["P", 0.338, 0.2239, 0.377], ["P", 0.0672, 0.6497, 0.3576], ["P", 0.8417, 0.2032, 0.3557], ["O", 0.815, 0.4058, 0.8571], ["O", 0.5012, 0.6799, 0.6929], ["O", 0.0144, 0.3257, 0.9204], ["O", 0.5315, 0.8387, 0.4799], ["O", 0.3509, 0.1891, 0.4947], ["O", 0.1122, 0.7607, 0.3834], ["P", 0.4111, 0.635, 0.2147], ["O", 0.966, 0.531, 0.7913], ["P", 0.2593, 0.5675, 0.8787], ["P", 0.6508, 0.1089, 0.4067], ["O", 0.3373, 0.1441, 0.2964], ["O", 0.247, 0.6802, 0.941], ["O", 0.8172, 0.4947, 0.6761], ["O", 0.0998, 0.2106, 0.2679], ["O", 0.7473, 0.1337, 0.3234], ["P", 0.0036, 0.1267, 0.5166], ["P", 0.2943, 0.9663, 0.0543], ["O", 0.5083, 0.1244, 0.9666], ["O", 0.0471, 0.5332, 0.9842], ["P", 0.4588, 0.0332, 0.8948], ["O", 0.0163, 0.6625, 0.2397], ["P", 0.7267, 0.4061, 0.3963], ["O", 0.9602, 0.2195, 0.5862], ["O", 0.465, 0.8229, 0.162], ["O", 0.851, 0.2311, 0.9958], ["O", 0.5455, 0.3239, 0.9702], ["O", 0.9879, 0.9891, 0.7884], ["O", 0.3431, 0.6979, 0.3024], ["O", 0.6121, 0.3565, 0.4069], ["P", 0.2924, 0.5883, 0.3501], ["P", 0.1142, 0.2681, 0.3791], ["O", 0.2872, 0.481, 0.9464], ["O", 0.5404, 0.0154, 0.1737], ["P", 0.0547, 0.7429, 0.1558], ["O", 0.8041, 0.302, 0.4145], ["O", 0.8262, 0.0629, 0.8935], ["O", 0.6219, 0.5224, 0.6515], ["P", 0.5644, 0.2259, 0.917], ["P", 0.7681, 0.1368, 0.9763], ["O", 0.7309, 0.0887, 0.0718], ["P", 0.4512, 0.6618, 0.8086], ["P", 0.9094, 0.7417, 0.9455], ["P", 0.0598, 0.876, 0.3408], ["O", 0.684, 0.1916, 0.9023], ["O", 0.8408, 0.651, 0.9591], ["O", 0.9997, 0.5932, 0.4287], ["O", 0.0141, 0.7, 0.875], ["P", 0.2634, 0.7206, 0.0533], ["O", 0.7059, 0.6825, 0.7399], ["O", 0.6821, 0.1376, 0.5123], ["P", 0.5414, 0.2954, 0.3205], ["O", 0.3742, 0.1017, 0.8292], ["O", 0.3563, 0.6609, 0.1012], ["O", 0.9846, 0.0613, 0.1901], ["O", 0.4372, 0.7488, 0.8806], ["P", 0.3761, 0.082, 0.558], ["O", 0.6185, 0.9939, 0.3829], ["O", 0.5599, 0.176, 0.3541], ["O", 0.4262, 0.3136, 0.3665], ["O", 0.1074, 0.2325, 0.7234], ["O", 0.2018, 0.0262, 0.0275], ["O", 0.439, 0.9324, 0.3254], ["O", 0.9017, 0.2347, 0.2549], ["O", 0.5608, 0.3218, 0.2124], ["O", 0.4652, 0.031, 0.4897], ["O", 0.3451, 0.5292, 0.2509], ["O", 0.5322, 0.9733, 0.8325], ["O", 0.3443, 0.5969, 0.7907], ["O", 0.1337, 0.9599, 0.365], ["O", 0.3189, 0.5582, 0.4563]]}, "structure_after_r2scan": {"lattice_angstrom": [[12.117, 0.829, 0.184], [0.829, 12.411, 0.043], [0.184, 0.043, 12.792]], "sites_fractional": [["O", 0.0792, 0.1752, 0.9465], ["O", 0.2727, 0.8636, 0.0565], ["O", 0.9416, 0.8195, 0.022], ["O", 0.098, 0.5899, 0.2798], ["P", 0.0457, 0.2497, 0.6967], ["P", 0.0273, 0.1711, 0.185], ["P", 0.9975, 0.6194, 0.8695], ["P", 0.0486, 0.0895, 0.864], ["O", 0.4269, 0.9393, 0.1494], ["O", 0.1147, 0.7791, 0.1246], ["O", 0.8586, 0.917, 0.3847], ["P", 0.4526, 0.194, 0.7569], ["O", 0.237, 0.2893, 0.3692], ["O", 0.7086, 0.3382, 0.6175], ["O", 0.5791, 0.1855, 0.7912], ["O", 0.024, 0.2744, 0.1114], ["P", 0.5411, 0.9224, 0.4269], ["O", 0.1292, 0.1556, 0.4527], ["O", 0.0456, 0.0169, 0.5743], ["P", 0.9938, 0.2739, 0.9904], ["O", 0.8, 0.9011, 0.8872], ["P", 0.7233, 0.4509, 0.6023], ["O", 0.3894, 0.3004, 0.7537], ["P", 0.6082, 0.6159, 0.7409], ["O", 0.9926, 0.1696, 0.7752], ["O", 0.538, 0.5582, 0.8315], ["P", 0.4758, 0.8439, 0.2298], ["O", 0.7356, 0.486, 0.482], ["O", 0.4106, 0.9514, 0.9586], ["O", 0.7525, 0.4665, 0.2798], ["O", 0.0256, 0.336, 0.3844], ["O", 0.4762, 0.5906, 0.2428], ["O", 0.947, 0.8918, 0.2029], ["P", 0.8818, 0.4516, 0.7582], ["O", 0.2971, 0.0382, 0.6157], ["O", 0.9818, 0.3645, 0.7193], ["O", 0.4724, 0.131, 0.6482], ["O", 0.9292, 0.1373, 0.4395], ["O", 0.1219, 0.621, 0.8152], ["P", 0.3557, 0.2192, 0.3809], ["P", 0.9838, 0.6622, 0.3069], ["P", 0.8535, 0.1951, 0.3586], ["O", 0.7984, 0.4165, 0.8285], ["O", 0.4951, 0.7004, 0.7251], ["O", 0.001, 0.3756, 0.9384], ["O", 0.5889, 0.826, 0.4804], ["O", 0.3564, 0.1932, 0.5013], ["O", 0.0234, 0.7696, 0.347], ["P", 0.3611, 0.6404, 0.2389], ["O", 0.9474, 0.5471, 0.7853], ["P", 0.2275, 0.6051, 0.8857], ["P", 0.6797, 0.0868, 0.428], ["O", 0.3826, 0.1292, 0.3099], ["O", 0.2046, 0.7195, 0.9524], ["O", 0.8319, 0.4907, 0.6458], ["O", 0.1212, 0.1874, 0.2625], ["O", 0.765, 0.121, 0.3368], ["P", 0.0283, 0.1192, 0.5211], ["P", 0.3401, 0.9678, 0.0638], ["O", 0.5763, 0.0476, 0.9326], ["O", 0.0078, 0.5866, 0.9779], ["P", 0.4827, 0.9985, 0.8702], ["O", 0.9489, 0.6939, 0.1858], ["P", 0.7229, 0.4218, 0.3784], ["O", 0.9886, 0.2237, 0.5904], ["O", 0.378, 0.7777, 0.2343], ["O", 0.8772, 0.2304, 0.9906], ["O", 0.5799, 0.2463, 0.9856], ["O", 0.1374, 0.005, 0.8369], ["O", 0.2679, 0.6757, 0.3318], ["O", 0.6016, 0.3883, 0.3979], ["P", 0.2149, 0.5621, 0.3365], ["P", 0.1196, 0.2523, 0.3698], ["O", 0.2553, 0.5097, 0.9489], ["O", 0.5906, 0.8022, 0.2074], ["P", 0.9801, 0.7974, 0.13], ["O", 0.7989, 0.3032, 0.4036], ["O", 0.9402, 0.05, 0.9137], ["O", 0.6203, 0.5358, 0.6431], ["P", 0.6167, 0.1635, 0.9093], ["P", 0.8364, 0.1128, 0.9763], ["O", 0.7986, 0.0663, 0.0722], ["P", 0.4402, 0.6607, 0.8334], ["P", 0.8375, 0.7939, 0.9292], ["P", 0.9688, 0.8981, 0.3343], ["O", 0.7474, 0.137, 0.8878], ["O", 0.7783, 0.7133, 0.9802], ["O", 0.9013, 0.613, 0.3662], ["O", 0.9367, 0.7346, 0.8457], ["P", 0.2279, 0.7549, 0.0644], ["O", 0.7098, 0.657, 0.7651], ["O", 0.7216, 0.0713, 0.5319], ["P", 0.5579, 0.2892, 0.3407], ["O", 0.4058, 0.108, 0.8346], ["O", 0.2985, 0.6637, 0.1198], ["O", 0.0324, 0.0688, 0.1328], ["O", 0.4295, 0.727, 0.9267], ["P", 0.3895, 0.0859, 0.5715], ["O", 0.6265, 0.9965, 0.3712], ["O", 0.5874, 0.1919, 0.4224], ["O", 0.4288, 0.3158, 0.3682], ["O", 0.1652, 0.2422, 0.693], ["O", 0.2671, 0.0687, 0.0747], ["O", 0.4572, 0.9116, 0.3381], ["O", 0.9129, 0.2082, 0.2532], ["O", 0.5983, 0.2694, 0.2347], ["O", 0.4735, 0.0139, 0.4981], ["O", 0.2954, 0.517, 0.2462], ["O", 0.5191, 0.9229, 0.7873], ["O", 0.3229, 0.6278, 0.8014], ["O", 0.0577, 0.9663, 0.3427], ["O", 0.2051, 0.5103, 0.4376]]}, "run_times": ["r²SCAN and HSE06 on the channel's crystal in our DFT code (8 atoms): 8 s on 16 vCPUs (Intel Xeon).", "melt, quench and vibrations of the glass with PET-MAD, 6 runs (112 atoms): 2,227 to 4,585 s each on 4 vCPUs (AMD EPYC).", "r²SCAN relaxation of the glass in our DFT code, 6 runs (112 atoms): 419 to 1,302 s each on 16 vCPUs (AMD EPYC, Intel Xeon).", "levels of the glass in our DFT code, once with HSE06 and twice with dielectric-dependent PBE0, 6 runs (112 atoms): 231 to 445 s each on 16 vCPUs (AMD EPYC, Intel Xeon).", "melt and quench of the insulator on the channel with PET-MAD, 10 runs (285 atoms): 599 to 1,990 s each on 16 vCPUs (AMD EPYC, Intel Xeon).", "r²SCAN relaxation of the stack in our DFT code, 10 runs (381 atoms): 326 to 867 s each on 16 vCPUs (AMD EPYC, Intel Xeon)."]}